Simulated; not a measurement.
{"formula": "CuAu", "space_group": "P4/mmm", "property": "surface energy and work function", "of": {"face": "(1 0 0)", "termination": "half a plane of Cu, with Au at 1.43 Å beneath it as cut"}, "method": {"name": "r²SCAN on a slab", "program": "dft", "known_error": "In our r²SCAN tests, work functions were 0.2 eV too low on average and up to 0.7 (37 faces of 16 crystals), and five elements' mean surface energies within 21% of measurement; compounds' are untested."}, "notes": ["The surface stress is rough: in our test on one face of a metal, it went from 0.8 to 1.9 N/m with the mesh and the thickness.", "The cut leaves half of one plane on each side, and a face that ends in a whole plane can have very different values.", "The cut breaks 39.4 Cu–Au (2.69 Å), 9.9 Au–Au (2.86 Å) and 9.9 Cu–Cu (2.86 Å) bonds per nm², for the two new faces together.", "The slab is bare and stoichiometric. A learned potential (PET-OMat) chose its cut and starting positions, from which r²SCAN relaxed it. A reconstruction may have been missed, and no other thickness was tried.", "The values leave out spin–orbit coupling."], "values": {"surface_energy_J_per_m2": 1.29, "work_function_eV": 4.67, "tensile_surface_stress_averaged_over_directions_N_per_m": 3.0, "outer_atoms_move_out_from_slab_middle_A": {"Cu": -0.4}}, "structure": {"cell": {"a": 2.864, "c": 3.543}, "sites": [["Cu", "1a", 0, 0, 0], ["Au", "1d", 0.5, 0.5, 0.5]], "relaxed_in": "r²SCAN", "starting_structure": "a measured one from the Crystallography Open Database", "slab": {"atoms": 20, "thickness_A": 14.3, "surface_cell": {"a": 2.86, "b": 7.09, "gamma": 90.0}}}, "ground_state": {"method": "r²SCAN", "program": "dft", "energy_above_hull_meV_per_atom": 0, "magnetic_order": "none"}, "notes_on_the_results": {"notes": ["Another cut of this face gives 1.39 J/m², as the mean of its two sides.", "Another cut of this face gives 1.39 J/m²."]}, "run_times": {"this_property": ["The learned potential PET-OMat, first guess at the structure, which DFT may not use (2 atoms): 16 s on 4 vCPUs (Intel Xeon).", "The learned potential PET-OMat, screening and relaxations of candidate slabs, 3 runs (at most 112 atoms): from 15 s (1 face) to 78 s (12 faces) on 16 vCPUs (AMD EPYC), summing to 1.8 min.", "r²SCAN relaxation in a fixed cell, 5 runs (cell with vacuum): from 38 s (10 atoms, 143 k-points, 3 steps) to 2.4 min (16 atoms, 91 k-points, 8 steps) on 16 vCPUs, summing to 7.3 min.", "r²SCAN relaxation in a fixed cell (8 atoms, 169 k-points, cell with vacuum, 3 steps): 49 s on 4 vCPUs (AMD EPYC).", "r²SCAN single point, 4 runs (cell with vacuum): from 39 s (14 atoms, 228 k-points) to 50 s (20 atoms, 152 k-points) on 16 vCPUs, summing to 2.9 min.", "r²SCAN single point, 7 runs: from 6 s (2 atoms, 19×19×19 k-mesh) to 69 s (10 atoms, 304 k-points, cell with vacuum) on 4 vCPUs, summing to 3.2 min.", "Together these used 3.5 vCPU-hours.", "These runs were for 6 cuts of its faces together."]}}